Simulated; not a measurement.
{"material": "amorphous Hf₄₀Ta₃₅La₂₅ oxide", "nominal_atomic_percent": {"Hf": 13.11, "La": 8.2, "O": 67.21, "Ta": 11.48}, "how_its_cells_were_made": "The learned potential PET-MAD-S 1.6 cooled 6 melts of about 101 atoms (starting temperature 4400 to 4500 K) at 96 to 99 K/ps, with its pressure corrected to DFT's, to 45% of their starting temperature, and then to 300 K in a few ps. VASP, in r²SCAN+rVV10 without spin, then relaxed each glass's atoms and volume at 0 K. Springs kept the hot anions from pairing. So fast a quench leaves more disorder than a real glass has, and the composition may really crystallise or unmix.", "cell": "Number 1 of 6. One cell's values scatter about the glass's.", "atoms_in_the_cell": {"Hf": 13, "La": 8, "O": 68, "Ta": 12}, "structure": {"method": "A learned potential's quench, last relaxed in r²SCAN+rVV10 by our DFT code.", "cubic_cell_side_angstrom": 11.034, "positions_angstrom": {"Hf": [[5.61, 2.15, 2.75], [10.23, 8.76, 0.72], [4.88, 5.48, 4.74], [10.69, 8.09, 3.8], [1.25, 2.88, 8.65], [10.33, 2.01, 3.06], [3.09, 5.39, 7.77], [10.78, 1.26, 0.03], [9.45, 3.7, 7.35], [0.66, 5.26, 5.37], [2.95, 8.51, 5.71], [0.05, 6.32, 9.73], [10.64, 5.13, 1.97]], "La": [[2.04, 10.84, 2.99], [1.9, 9.91, 9.52], [7.41, 7.34, 2.19], [7.26, 8.16, 5.65], [8.29, 3.61, 10.85], [3.53, 2.0, 5.99], [7.8, 0.45, 8.02], [2.64, 7.17, 1.77]], "O": [[6.8, 2.16, 1.1], [8.68, 1.03, 10.56], [4.5, 0.11, 2.42], [1.35, 9.73, 6.75], [0.48, 3.73, 3.66], [4.9, 8.28, 1.59], [0.42, 3.96, 6.97], [0.87, 7.54, 0.08], [4.93, 4.67, 6.65], [2.21, 6.49, 6.37], [9.43, 5.59, 8.39], [1.6, 4.75, 1.6], [9.95, 7.13, 1.94], [2.6, 4.3, 5.03], [5.37, 1.52, 4.66], [10.03, 10.45, 7.72], [8.72, 5.06, 2.83], [0.55, 7.98, 8.54], [3.73, 5.36, 3.1], [4.04, 3.06, 1.65], [5.17, 3.73, 9.78], [8.59, 2.61, 3.94], [2.25, 3.19, 10.46], [9.65, 1.74, 6.62], [10.93, 10.32, 10.75], [7.48, 3.98, 6.4], [6.23, 10.58, 0.21], [8.33, 9.4, 1.18], [1.16, 1.09, 9.63], [6.7, 5.29, 0.83], [10.11, 5.26, 0.05], [10.35, 3.01, 9.28], [4.15, 9.1, 10.11], [0.33, 0.91, 4.47], [8.86, 8.08, 7.53], [6.44, 7.4, 10.19], [2.62, 9.69, 1.01], [8.75, 7.88, 4.03], [3.07, 3.38, 7.86], [1.41, 1.37, 7.04], [5.58, 1.96, 7.53], [6.45, 9.72, 8.5], [0.64, 6.25, 3.54], [10.33, 9.68, 5.32], [9.49, 0.62, 1.92], [9.21, 7.62, 10.15], [6.8, 6.05, 4.49], [6.92, 0.45, 2.93], [4.35, 6.43, 8.86], [1.91, 8.54, 4.02], [3.88, 10.28, 5.03], [1.51, 5.2, 9.0], [6.49, 7.2, 7.65], [3.9, 0.83, 10.66], [2.92, 2.11, 3.66], [6.8, 10.51, 5.84], [6.24, 8.97, 3.68], [6.07, 3.83, 3.78], [3.91, 5.82, 0.37], [0.9, 1.42, 1.69], [4.53, 7.34, 5.21], [7.01, 5.15, 9.1], [9.6, 4.78, 5.46], [10.03, 3.13, 1.36], [0.07, 9.43, 2.39], [3.81, 8.87, 7.55], [10.87, 7.16, 5.82], [7.85, 2.81, 8.54]], "Ta": [[7.99, 4.33, 4.37], [4.55, 9.93, 0.86], [5.48, 5.68, 10.52], [8.03, 6.9, 8.85], [5.7, 10.63, 4.33], [3.9, 2.63, 10.85], [5.2, 8.39, 8.69], [11.0, 0.41, 6.28], [7.76, 0.26, 1.13], [6.21, 3.65, 7.83], [2.46, 3.85, 3.08], [10.66, 8.63, 7.02]]}}, "density": {"method": "The volume that VASP's r²SCAN+rVV10 gave after the learned potential's quench.", "known_error": "It was 4% from the measured density (root mean square) in 45 oxide glasses and dense films.", "g_per_cm3": 8.27}, "thermal_conductivity": {"method": "Calculated by the harmonic theory of Allen and Feldman, in r²SCAN+rVV10 without spin, by our plane-wave PAW DFT code. That relaxed the cell's atoms again at its volume, to 0.003 eV/Å, and found its force constants by perturbation theory, at 500 eV and Γ. They were interpolated to 4×4×4 wavevectors, with the long-ranged forces of the Born charges. A mode's diffusivity sums its couplings to the others by the heat flux, and we gave that sum's delta function a Gaussian's standard deviation of 1 meV, which is four spacings of the lower half of the modes. The modes have Bose–Einstein statistics, and the structure is frozen at every temperature. Anharmonicity, the long free paths of sound waves, any electrons' heat and a film's interfaces are left out.", "known_error": "It usually reads low, and it failed its check on films. For about 55 bulk oxide glasses at room temperature, it gave a median 0.8 of the measured value, and 0.65 to 1.1 for eight in ten. About a quarter of those were measured as diffusivities, which we multiplied by our own heat capacities. For 19 oxide and nitride films the median was 0.8 too, but that range was 0.5 to 1.6, and it predicted the changes between one laboratory's films no better than assuming none. In–Zn and In–Ga–Zn oxides read 0.45 to 0.75, and no oxide of Hf or Zr could be checked. Other temperatures are nearly unchecked, and the cold values can be much lower still, as Si₃N₄'s was at 100 K.", "at_300_k_w_per_m_k": 0.749, "along_x_y_and_z_at_300_k_w_per_m_k": [0.772, 0.76, 0.717], "by_temperature_w_per_m_k": {"100 K": 0.388, "150 K": 0.521, "200 K": 0.622, "250 K": 0.696, "300 K": 0.749, "400 K": 0.818, "500 K": 0.856, "600 K": 0.879}}, "dielectric_response": {"method": "Perturbation theory in r²SCAN+rVV10 by our DFT code, on a shifted 2×2×2 mesh, with the ions' part from the harmonic modes at Γ. One soft mode can dominate that part in a cell.", "known_error": "These weren't themselves checked against measurements. In 356 oxide cells both constants were a median 2% above those of a method in VASP, whose static constant erred by about 25% against measured oxides. That one was 1.6 to 1.8 times too high for five of nine films with much La or Zr, and only 0.4 to 0.6 of the four highest measured constants, those of Nb₂O₅, SrTa₂O₆, LaLuO₃ and a bismuth borate.", "electronic_dielectric_constant": 4.38, "static_dielectric_constant": 22.6, "mean_born_charges_e": {"Hf": 5.13, "La": 4.4, "O": -2.51, "Ta": 5.76}}, "run_times": ["r²SCAN+rVV10 relaxation, perturbation theory with a field and Allen–Feldman sums in our DFT code (101 atoms): 807 s on 16 vCPUs (AMD EPYC)."]}